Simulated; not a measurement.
{"formula": "Y2(CN2)3", "space_group": "R-3c", "property": "point defect", "of": {"defect": "interstitial Cu"}, "method": {"name": "r²SCAN supercell at one k-point, searched from several starting structures in PBEsol, relaxed in VASP, given its energies by single points in our DFT code, corrected for its size, and set against HSE06's band edges", "program": "VASP 6.6.1 for the supercells' structures, with our DFT code for their energies, our DFT code for the band edges and the permittivity, and pydefect 0.10.1 for the correction", "known_error": "Twenty-nine levels of Ti to Cu, nearly all in tetrahedral semiconductors, were 0.2 eV from measured ones on average, but both in gaps of over 3.5 eV were 0.8 too high; formation energies were 0.5 eV off for Schottky and Frenkel pairs, nearly all in halides, and a like calculation of neutral oxygen vacancies was 0.8 eV off. All those tests but the oxygen vacancies' had VASP's energies for the supercells, and not our DFT code's. The cells weren't relaxed again in our DFT code, which would usually change the energies only slightly. A capture's relaxation and emission peak are more sensitive to that."}, "notes": ["Charges from +3 to −3 were calculated, in a supercell of 66 atoms whose images lie 10.6 Å apart. There, at one mean-value k-point, away from Γ, VASP relaxed 18 defect structures with PBEsol, and then, with r²SCAN, the best at each charge that the defect held. A relaxation stops, often at its first step in the second functional, once it is predicted to gain under 4 meV more in the first or 8 meV in the second, and that gain is counted. One that runs out of steps may have up to 50 meV left. The size correction (after Kumagai and Oba) uses a static permittivity of 6.0 to 12.7 by axis.", "Where Cu has a partly filled d or f shell, its levels are less sure, since r²SCAN misplaces such a shell.", "The remaining notes are on the crystal's structure and ground state.", "The gap in r²SCAN is typically 20 to 30% too narrow, by our tests."], "caution": "Some of these results are doubtful; see the notes after them.", "structure": {"cell": {"a": 6.451, "c": 29.738}, "sites": [["Y", "12c", 0, 0, 0.1635], ["C", "18e", 0.2926, 0, 0.25], ["N", "36f", 0.0065, 0.4143, 0.9553]], "relaxed_in": "r²SCAN", "starting_structure": "a calculated one from the Materials Project"}, "values": {"host_band_gap_eV": 5.22, "stable_charges": [2, 1, -1], "further_charges_may_be_stable": true, "transition_levels": [{"charges": "+2/+1", "above_valence_band_eV": 0.34, "below_conduction_band_eV": 4.89}, {"charges": "+1/-1", "above_valence_band_eV": 3.73, "below_conduction_band_eV": 1.49}], "formation_energy_with_fermi_level_at_valence_band_top_eV": {"+2": -1.31, "+1": -0.97, "0": 3.09, "-1": 6.49}, "formation_energy_with_fermi_level_in_mid_gap_eV": 1.64, "growth_for_these_energies": {"favours_the_defect": "most", "chemical_potentials_from_elements_at_0_K_eV": {"Cu": 0.0}, "in_equilibrium_with": ["elemental Cu"]}, "unpaired_electrons": {"+2": 1, "+1": 0, "-1": 0}, "capture_of_a_carrier": {"charge_before": -1, "captures": "hole", "zero_phonon_line_eV": 3.4, "relaxation_energy_eV": 1.22, "mean_phonon_energy_meV": 47, "huang_rhys_factor": 25.8, "classical_barrier_to_nonradiative_capture_eV": 0.98, "emission_peak_if_radiative_eV": 2.19, "emission_width_at_300_K_eV": 0.66}}, "ground_state": {"method": "r²SCAN", "program": "our DFT code", "energy_above_hull_meV_per_atom": 7, "magnetic_order": "none"}, "notes_on_the_results": {"notes": ["Aligned by the mean electrostatic potential, HSE06's valence-band top lies 0.50 eV below r²SCAN's, and its conduction-band bottom 0.30 eV above r²SCAN's, whose gap is 4.42 eV with the supercell's settings. Unless it is said below, a deep level stays put while those edges move, so its depth changes by that edge's shift.", "The formation energies and levels are from single points in our DFT code with r²SCAN, at the same k-point, on the structures that VASP relaxed: the perfect cell's and the defect's at charges of +3, +2, +1, 0, −1, −2 and −3. The elements' energies are our DFT code's too, as the chemical potentials are. The structures, the spins, the orbitals that decide which states count and the relaxation that follows a capture are VASP's. So are r²SCAN's own gap and band edges above, and the energy by which the perfect crystal traps a carrier, which therefore compares only roughly with the energies here.", "The level (+1/−1) takes more than one electron at once (negative U), and there the charge 0 lies 0.33 eV higher.", "At a charge of +1, it has 3 N at 2.01 to 2.11 Å. At a charge of +2, with one unpaired electron and 48% of the atoms' spin on one Cu, it has 3 N at 1.98 to 2.02 Å. At a charge of −1, it has 6 N at 2.99 to 3.49 Å, 2 Y at 3.06 to 3.09 Å and 3 C at 3.33 to 3.46 Å. At a charge of −2, with one unpaired electron and 59% of the atoms' spin on four Y, it has 5 N at 2.90 to 3.52 Å, 3 Y at 2.97 to 3.50 Å and 1 C at 3.18 Å.", "At a charge of +3 it or the atoms near it can rearrange, but the best such structure that was found misses being stable by 0.39 eV where it comes nearest: it has 3 N at 2.01 Å, and 3 N atoms have moved 0.7 to 0.8 Å towards it.", "At a charge of −1 the defect can capture a hole from the valence-band top, which frees 3.40 eV. The atoms then move, by 5.2 amu^½ Å in mass-weighted distance, and give 1.22 eV to phonons, so the emission peaks at 2.19 eV. Of that relaxation, 0.30 eV is the correction for the cell's size, mostly for the ions' polarisation beyond it. The motion and its forces are only those within the cell. By the forces that set off that motion, the phonons' mean energy is 47 meV, and so the Huang–Rhys factor is 26. That makes the band 0.56 eV wide at half its height in the cold, and 0.66 eV at 300 K. The two states' parabolas cross 0.98 eV up, which is the classical barrier to capture without light. Any error in HSE06's gap passes into these energies. This capture is at the level (0/−1), 3.40 eV above the valence-band top and 1.82 eV below the conduction-band bottom. That isn't among the levels above, since the state at a charge of 0 misses being stable by 0.33 eV where it comes nearest. In that state, with one unpaired electron and 60% of the atoms' spin on one Cu, it has 1 N at 2.05 Å. Stiff modes rule the phonons' mean energy, so the Huang–Rhys factor is a lower bound. This isn't the light of a transition within Cu's own d or f shells, which wasn't calculated. The hole is taken from its band's edge, though by this method it first traps itself in this crystal, by 0.54 eV, which would lower the zero-phonon line by as much. In our tests in GaN, this method's emission peaks were 0.15 to 0.9 eV too low.", "At a charge of −2 the last electron lies on the host, is repelled by the defect, and is bound by less than the conduction-band bottom moves from r²SCAN to HSE06, so that charge isn't counted. Whether a charge more negative than −1 is stable isn't known, since that turns on an energy that this method can't give.", "These numbers aren't settled, and are only for information. With the Fermi level at the valence-band top, the formation energy came out at −0.92 eV at a charge of +3, 11.55 eV at −2 and 17.15 eV at −3. Counted from the valence-band top, the runs put the level (−1/−2) at 5.07 eV.", "With the Fermi level less than 0.97 eV above the valence-band top its energy is below zero, so it would form until it had pushed the Fermi level back.", "The level (+2/+1) lies inside r²SCAN's own valence band, and would leave the gap if it moved with that edge to HSE06's. By this method, the last hole at a charge of +2 is bound hardly more deeply, if at all, than one that traps itself in the perfect crystal, which gains 0.54 eV with its self-interaction avoided. So it may belong or pass to the host, and that charge may not be stable. Each charge's spin was chosen at a k-point that splits degenerate levels, and in PBEsol unless another came close there, so a higher one may be the true one. Only its likeliest places were calculated, so a lower one may have been missed. Only the nearest neighbours are listed, so longer bonds may be left out. HSE06 often makes so wide a gap too narrow, by a few tenths of an eV or, in the widest, by over 2 eV, so levels may lie further from one edge or both than is given, and one just inside the true gap may be missed. The edges' error also passes into the formation energies of charged states, and of those with a shallow or localised carrier.", "The remaining notes are on the crystal's structure and ground state.", "The crystal lies 7 meV per atom above another structure of this formula, one built by analogy with a form of Tm₂C₃N₆, in space group C2/m."]}, "run_times": {"this_property": ["Our DFT code, r²SCAN single point (22 atoms, 36 k-points): 7 s on 4 vCPUs (AMD EPYC).", "Our DFT code, HSE06 single point with band energies (22 atoms, 25 k-points, bands at 4 k-points): 77 s on 16 vCPUs (AMD EPYC).", "Our DFT code, r²SCAN single point with band energies (22 atoms, 64 k-points, bands at 4 k-points): 10 s on 4 vCPUs (AMD EPYC).", "Our DFT code, r²SCAN DFPT Γ-point phonons, permittivity and Born charges with their ground state (22 atoms, 36 k-points, further k-points of its own for the field's response): 47 s on 16 vCPUs (Intel Xeon).", "pydefect, finite-size charge corrections, 24 runs: 2 to 4 s each on 4 vCPUs, summing to 61 s.", "Our DFT code, r²SCAN single point, 8 runs (1 k-point): from 20 s (66 atoms) to 63 s (67 atoms, spin-polarised, charged cell) on 4 vCPUs (Intel Xeon), summing to 6.5 min.", "Its runs, timed or not, include those on the perfect crystal, and any on an element, but not those behind its hull of competing phases."]}}